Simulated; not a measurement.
{"formula": "In6Ga2Bi", "space_group": "C2/m", "property": "relaxed structure and formation energy", "method": {"name": "r²SCAN", "program": "dft", "known_error": "On alloys and other crystals with few anions or none in our tests, it missed measured formation enthalpies by 0.05 eV per atom and volumes by 1.5% on average. Its competing phases and elements may have used any of our builds. Put on one zero, their energies agreed within 0.13 meV per atom in nine of ten, but about one magnetic run in fifty ended in another state."}, "notes": ["A learned potential took the relaxation's first steps, and DFT finished it. No distortion of lower symmetry was looked for, except any that an order of spins or orbitals brings, so the crystal may be unstable against one.", "The hull is built from a list of measured and predicted phases of these elements, in the same method. Most of those were relaxed by a learned potential and then loosely by DFT, which in a few left the potential's cell as it was.", "Without spin–orbit coupling, which lowers free atoms of Tl, Pb, Bi and Po, the cohesive energy is too high.", "The states at the Fermi level are averaged over about 0.1 eV.", "A label such as In1 counts that element's sites, in the structure's order.", "The formation energy is relative to tetragonal In, α-Ga and rhombohedral Bi.", "Our list of phases has no other structure of this formula, so none was compared."], "values": {"formation_energy_eV_per_atom": 0.065, "energy_above_hull_meV_per_atom": 95, "cohesive_energy_eV_per_atom": 2.42, "band_gap_eV": 0.0, "states_at_fermi_level_per_eV_per_atom": 0.41, "unenhanced_sommerfeld_coefficient_mJ_per_K2_per_mol_of_atoms": 0.96, "density_g_per_cm3": 7.39, "volume_Å3_per_atom": 25.89, "magnetic_order": "none", "formation_energy_with_spin_orbit_eV_per_atom": 0.066, "band_gap_with_spin_orbit_eV": 0.0, "states_at_fermi_level_with_spin_orbit_per_eV_per_atom": 0.4, "dimensions_of_bonding": 3, "is_polar": false, "nearest_neighbours_Å": {"In–Ga": 2.87, "Ga–Bi": 3.21}, "neighbours": {"In1": "3 Ga (1 at 2.87 and 2 at 2.90 Å) and 6 In at 2.99 to 3.46 Å", "In2": "2 Ga at 2.88 Å (98° apart), 6 In at 3.20 to 3.62 Å and 3 Bi (1 at 3.39 and 2 at 3.44 Å)", "In3": "3 Ga (1 at 3.15 and 2 at 3.31 Å), 5 In (2 at 3.31, 2 at 3.48 and 1 at 3.62 Å) and 2 Bi at 3.47 Å", "Ga": "8 In at 2.87 to 3.31 Å and 1 Bi at 3.21 Å", "Bi": "2 Ga at 3.21 Å and 10 In (2 at 3.39, 4 at 3.44 and 4 at 3.47 Å) [distorted cuboctahedron]"}, "lowest_mixture_of_other_formulas": [{"formula": "In", "space_group": "Cmce", "share_of_atoms": 0.556, "formation_energy_eV_per_atom": -0.019, "lies_below_the_elements_reference": true, "structure_is_by_analogy": true}, {"formula": "InBi", "space_group": "F-43m", "share_of_atoms": 0.222, "formation_energy_eV_per_atom": -0.087, "structure_is_from": "the Materials Project"}, {"formula": "Ga", "share_of_atoms": 0.222}], "energy_above_that_mixture_meV_per_atom": 95}, "structure": {"cell": {"a": 11.251, "b": 4.35, "c": 10.164, "beta": 110.48}, "sites": [["In", "4i", 0.1384, 0, 0.5217], ["In", "4i", 0.2478, 0, 0.884], ["In", "4i", 0.5046, 0, 0.2674], ["Ga", "4i", 0.2338, 0, 0.2937], ["Bi", "2a", 0, 0, 0]], "relaxed_in": "r²SCAN", "before_relaxation": {"source": "a calculated one from the Alexandria database", "space_group": "C2/m", "cell": {"a": 10.98, "b": 4.427, "c": 10.636, "beta": 111.19}, "sites": [["In", "4i", 0.1463, 0, 0.5357], ["In", "4i", 0.2501, 0, 0.8849], ["In", "4i", 0.4981, 0, 0.2732], ["Ga", "4i", 0.2128, 0, 0.2897], ["Bi", "2a", 0, 0, 0]]}}, "notes_on_the_results": {"notes": ["The values with spin–orbit coupling rest on a further run, with no atom moved. All the others leave it out. The coupling's change in the states at the Fermi level is only rough, above all near a band's edge, since its tetrahedra aren't corrected for the bands' curvature.", "The InBi in the mixture lies 63 meV per atom below a measured form, which is in space group P4/nmm (COD 9008957).", "No moments survive from a start with parallel spins."]}, "run_times": {"relaxation_and_ground_state": ["The learned potential PET-MAD, first guess at the structure, which DFT may not use (9 atoms): 14 s on 4 vCPUs (AMD EPYC).", "r²SCAN single point, 2 runs (9 atoms): 10 s (144 k-points, light settings) and 16 s (48 k-points, spin-polarised) on 4 vCPUs (AMD EPYC).", "r²SCAN single point (9 atoms, 144 k-points, spin-polarised, light settings): 7 s on 16 vCPUs (AMD EPYC).", "r²SCAN relaxation, 3 runs (9 atoms): from 16 s (180 k-points, 6 steps) to 27 s (400 k-points, 8 steps) on 16 vCPUs (AMD EPYC), summing to 66 s.", "r²SCAN single point with band energies (9 atoms, 200 k-points, bands at 264 k-points): 17 s on 16 vCPUs (AMD EPYC).", "r²SCAN single point with density of states (9 atoms, 108 k-points, 864-point k-mesh for the density of states): 14 s on 16 vCPUs (AMD EPYC).", "r²SCAN+SOC single point with density of states (9 atoms, 108 k-points, 864-point k-mesh for the density of states): 38 s on 16 vCPUs (AMD EPYC).", "Together these used 41 vCPU-minutes."]}}